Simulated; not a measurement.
{"formula": "CaLa3", "space_group": "R-3m", "property": "magnetic moments under pressure", "method": {"name": "r²SCAN, from cells of slightly less and more volume with the shape and atoms relaxed, at 0 K", "program": "dft", "known_error": "In our tests of r²SCAN on three strongly magnetic metals, the net moment's fall with pressure was within 12% of the measured one in two of them, but three times too small in YFe₂, and in 29 crystals whose d ln m/d ln V was 1 or more, another meta-GGA found no magnetic order in half, and typically differed by a factor of two in the rest."}, "caution": "Some of these results are doubtful; see the notes after them.", "structure": {"cell": {"a": 3.797, "c": 37.762}, "sites": [["Ca", "3a", 0, 0, 0], ["La", "3b", 0, 0, 0.5], ["La", "6c", 0, 0, 0.2467]], "relaxed_in": "r²SCAN", "starting_structure": "a calculated one from the Alexandria database"}, "values": {"log_moment_slope_with_log_volume": null, "hydrostatic_bulk_modulus_GPa": null}, "ground_state": {"method": "r²SCAN", "program": "dft", "energy_above_hull_meV_per_atom": 26, "magnetic_order": "antiferromagnetic"}, "notes_on_the_results": {"notes": ["Under pressure the cell's shape doesn't follow smoothly, so the numbers that follow may be far off, and don't count as results. With 2% less and more volume (steps of 0.02 in ln V), and the shape and atoms relaxed, in the same magnetic order, the pressure changes by +0.51 and −0.48 GPa, which is a bulk modulus of 24.6 GPa. Each 1% of volume changes a by 0.19% and c by 0.63%. The integral of the spin density's size, which is 0.46 μB per atom, changes by −3.80% when squeezed and by +3.06% when stretched, so d ln m/d ln V is 1.71.", "The remaining notes are on the crystal's structure and ground state.", "Only some starts reach its moments, and DFT often gives such a metal moments that the real one lacks, so this one's may not be real."]}, "run_times": {"this_property": ["r²SCAN relaxation in a fixed cell, 9 runs (8 atoms, 361 k-points, spin-polarised): from 27 s (1 step) to 2.0 min (7 steps) on 16 vCPUs (AMD EPYC), summing to 8.3 min."]}}